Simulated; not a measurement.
{"formula": "Cs2SrBr3Cl", "space_group": "Immm", "property": "relaxed structure and formation energy", "method": {"name": "r²SCAN+rVV10", "program": "dft"}, "notes": ["A learned potential took the relaxation's first steps, and DFT finished it. No distortion of lower symmetry was looked for, except any that an order of spins or orbitals brings, so the crystal may be unstable against one.", "The hull is built from a list of measured and predicted phases of these elements, in the same method. Most of those were relaxed by a learned potential and then loosely by DFT, which in a few left the potential's cell as it was.", "A label such as Br1 counts that element's sites, in the structure's order.", "The formation energy is relative to bcc Cs, fcc Sr (ferromagnetic in r²SCAN+rVV10, unlike the real metal; the moments lower that metal by about 8 meV per Sr atom), solid Br₂ and Cl₂ molecules.", "Our list of phases has no other structure of this formula, so none was compared.", "The gap of a halide in r²SCAN+rVV10 is typically 25 to 35% too narrow, by our tests."], "values": {"formation_energy_eV_per_atom": -2.295, "energy_above_hull_meV_per_atom": 45, "cohesive_energy_eV_per_atom": 3.62, "band_gap_eV": 4.96, "gap_is_direct": false, "least_direct_gap_eV": 5.01, "density_g_per_cm3": 3.53, "volume_Å3_per_atom": 42.24, "magnetic_order": "none", "dimensions_of_bonding": 3, "is_polar": false, "nearest_neighbours_Å": {"Sr–Cl": 2.79, "Sr–Br": 2.92, "Cs–Br": 3.52}, "neighbours": {"Cs": "7 Br (1 at 3.52, 2 at 3.77 and 4 at 4.07 Å) and 2 Cl at 3.87 Å", "Sr": "2 Cl at 2.79 Å and 4 Br (2 at 2.92 and 2 at 3.00 Å) [SrCl₂Br₄ octahedron]", "Br1": "2 Sr at 2.92 Å (180° apart) and 4 Cs at 3.77 Å", "Br2": "1 Sr at 3.00 Å and 5 Cs (1 at 3.52 and 4 at 4.07 Å)", "Cl": "2 Sr at 2.79 Å (180° apart) and 4 Cs at 3.87 Å"}, "lowest_mixture_of_other_formulas": [{"formula": "CsBr", "space_group": "Pm-3m", "share_of_atoms": 0.571, "formation_energy_eV_per_atom": -2.06, "structure_is_from": "the Materials Project"}, {"formula": "SrBrCl", "space_group": "Pnma", "share_of_atoms": 0.429, "formation_energy_eV_per_atom": -2.713, "structure_is_from": "our own calculations"}], "energy_above_that_mixture_meV_per_atom": 45}, "structure": {"cell": {"a": 5.584, "b": 5.844, "c": 18.123}, "sites": [["Cs", "4i", 0, 0, 0.3601], ["Sr", "2a", 0, 0, 0], ["Br", "2d", 0.5, 0, 0.5], ["Br", "4i", 0, 0, 0.1658], ["Cl", "2b", 0, 0.5, 0.5]], "relaxed_in": "r²SCAN+rVV10", "before_relaxation": {"source": "a calculated one from the Alexandria database", "space_group": "Immm", "cell": {"a": 5.693, "b": 5.984, "c": 18.499}, "sites": [["Cs", "4i", 0, 0, 0.3579], ["Sr", "2a", 0, 0, 0], ["Br", "2d", 0.5, 0, 0.5], ["Br", "4i", 0, 0, 0.1644], ["Cl", "2b", 0, 0.5, 0.5]]}}, "notes_on_the_results": {"notes": ["Through its 4 Br and 2 Cl, Sr shares corners with 4 Sr (Sr–Cl/Br–Sr 180°). That count leaves out Cs.", "No moments survive from a start with parallel spins.", "The band gap is indirect, from the zone-boundary point k = (0.5, 0.5, 0) to Γ. The least direct gap lies at Γ. Here k is in the reciprocal axes of the conventional cell."], "on_the_method": {"known_error": "On compounds with a large volume per atom in our tests, it missed measured formation enthalpies by 0.06 eV per atom and volumes by 1.7% on average. Its competing phases and elements may have used any of our builds. Put on one zero, their energies agreed within 0.13 meV per atom in nine of ten, but about one magnetic run in fifty ended in another state."}}, "run_times": {"relaxation_and_ground_state": ["The learned potential PET-MAD, first guess at the structure, which DFT may not use (7 atoms): 12 s on 4 vCPUs (AMD EPYC).", "r²SCAN+rVV10 single point (7 atoms, 32 k-points, spin-polarised): 12 s on 4 vCPUs (Intel Xeon).", "r²SCAN+rVV10 relaxation (7 atoms, 32 k-points, 6 steps): 21 s on 4 vCPUs (Intel Xeon).", "r²SCAN+rVV10 relaxation (7 atoms, 147 k-points, 2 steps): 6 s on 16 vCPUs (Intel Xeon).", "r²SCAN+rVV10 single point with band energies, 2 runs (7 atoms, 32 k-points): 14 s (bands at 19 k-points) and 23 s (bands at 61 k-points) on 4 vCPUs (Intel Xeon).", "Together these used 7.1 vCPU-minutes."]}}